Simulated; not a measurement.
{"subject": "Diffusion of one Rh adatom on Ge(100)-(2×1), with one H on each dimer atom", "series": ["Adatoms on Ge(100)-(2×1), with one H on each dimer atom, in which the adatom changes"], "substrate": "The cell has Ge₅₆H₂₄ and one adatom, in 11.31 × 11.31 Å at 90°, and is 26.2 Å high. The slab was cut from the bulk crystal, with 7 atomic layers and an H-capped back. The lowest 2 layers and their H are held. Its lattice constants are r²SCAN+rVV10's. The clean slab was relaxed in each semilocal method, also from one random shake, which found nothing lower by over 0.02 eV.", "method": {"r²SCAN+rVV10": "Plane-wave PAW in the DFT code, with a cutoff of 510 eV (the middle of a smooth one), 2 × 2 k-points shifted off Γ, Gaussian smearing of 0.01 eV extrapolated to zero, and a dipole correction. Spin is collinear, with a free moment. Each site and saddle is converged to 0.03 eV/Å on DFT's own forces, and each saddle's DFT curvature along its path is negative or nearly zero, unless a doubt says otherwise. Forces had an SCF tolerance of 1e-6 eV an atom, which is looser than the default. Each energy had the default, and the program's search for lower electronic states.", "rev-vdW-DF2": "Converged in the same way in the same cell, with a cutoff of 510 eV. Its points began at r²SCAN+rVV10's, and it had no search of its own for other sites or paths.", "PBEsol": "Converged in the same way in the same cell, with a cutoff of 510 eV. Its points began at r²SCAN+rVV10's, and it had no search of its own for other sites or paths.", "HSE06+D3(BJ)": "Single points on r²SCAN+rVV10's structures, at 510 eV, with the search for lower electronic states. D3 has its published weights, under which its coefficients can jump along a path, so the barriers are HSE06's without it. Only each route's highest saddle was repeated.", "search": "The learned potential PET-MAD-S v1.6.0, corrected to this case's 733 r²SCAN+rVV10 points, proposed the structures. From 16 unlike places it found 36 sites and traced 207 paths between sites. Exchange with the surface's atoms isn't covered. Every energy here is DFT's, but which sites a saddle joins, and the stability of each point in other directions, rest on that corrected potential. Two uncorrected potentials also relaxed starts on and between the surface's caps. DFT tried 4 proposals of theirs, which gave no site under the lowest until then. Its last rounds also let routes stop at minima beneath the surface that lie above the lowest site, and those then count among its sites.", "left_out": "The energies have no zero-point or thermal part, and no spin–orbit coupling. The cell is neutral, and the surface has no defects but those named."}, "known_errors": ["Against 87 measured barriers on flat faces, mostly of metals, r²SCAN+rVV10's median error is 26% (0.08 eV), more often too high than too low, which misses our mark of 20%. Between cases that share an adatom or a substrate and differ by over 0.1 eV, it has the right order in 169 of 186 pairs, with a mean error of 47% of the mean difference. The measurements have errors too, and those of different laboratories sometimes differ severalfold. Only 9 of them aren't on metals (Ge(001), Si(001), TiO2(110), graphene), and there the median error is 31% (0.09 eV), or 26% in PBEsol.", "Against 26 measured adsorption energies of metal atoms, nearly all on metals, r²SCAN+rVV10's median error is 26% (0.53 eV; always guessing the measured median gives 15%), and it binds too strongly in 21. That misses our mark of 10%.", "A harder search from other starts, begun on another potential, was made for 19 random cases of this sort (4 slower ones, on the less symmetric faces above all, had not ended, and may do worse). It changed 1 of 18 barriers by over 0.03 eV (+0.12 eV), and 3 more had a value in only one of the searches. Rearranged structures are only met by chance, and it met one over 0.1 eV below the usual search's lowest in 4 of those cases. In one its lowest site was 0.1 eV (3%) lower.", "Thicker or wider slabs of this sort weren't tried with an adatom."], "meanings": "An adsorption energy is from the clean slab and the free atom, and is negative where the atom binds. A barrier for hopping is the highest saddle on the lowest route that was found from the adatom's lowest site to a copy of it, less that site's energy. A structure counts as rearranged, and not as a site, if an atom of the slab has left its place, or if the adatom lies over 2 Å below where it would touch the slab from above (by covalent radii). Hydrogen isn't counted in that height, and at a site the hydrogens may have turned, and one may have left its atom, by up to 4.2 Å.", "doubts": ["Some of these results are doubtful; see the notes after them."], "energies_eV": {"adsorption energy": {"r²SCAN+rVV10": -3.817, "rev-vdW-DF2": -4.36}, "adsorption energy in a structure with a surface bond to H opened": {"r²SCAN+rVV10": -3.557, "rev-vdW-DF2": -3.985}, "adsorption energy in the rearranged structure": {"r²SCAN+rVV10": -4.103}}, "not_found": ["r²SCAN+rVV10 has no barrier for hopping in the easiest direction, as its search was stopped before it had converged both the site and the saddle."], "agreement_between_methods": ["The adsorption energy spans 1.732 eV among these 4 methods, or 42% of their mean size.", "The adsorption energy in a structure with a surface bond to H opened spans 0.428 eV among these 2 methods, or 11% of their mean size.", "They agree on the sign of each energy that more than one of them gives."], "sites_and_saddles_in_r²SCAN+rVV10": {"lowest site": {"nearest_neighbours_A": "1 Ge at 2.37, 2 Ge at 2.45, 2 Ge at 2.57, 1 Ge at 2.61, 1 Ge at 2.68", "height_over_the_clean_slab's_outermost_atom_A": -1.81, "most_displaced_atom_of_the_slab": "Ge, by 1.37 Å, with its neighbours 2 Ge at 2.45, 1 Ge at 2.48, 1 Rh at 2.68 Å", "adatom's_Bader_charge_e": -0.49, "adatom's_Hirshfeld_moment_muB": 0.32, "cell's_moment_muB": 1.0, "highest_filled_and_lowest_empty_level_at_the_sampled_k_points_from_the_vacuum_eV": {"r²SCAN+rVV10": [-4.69, -4.42]}, "atoms_around_the_adatom_A": "Rh 0.00 0.00 0.00; Ge -0.31 0.31 -2.33; Ge 2.36 0.47 0.45; Ge -0.48 -2.36 0.45; Ge 0.23 2.52 0.42; Ge -2.52 -0.23 0.42; Ge -1.77 1.77 -0.73; Ge 1.90 -1.90 0.05; H -0.71 -2.69 1.94; H 2.69 0.70 1.94; H -2.92 0.01 1.89; H -0.02 2.93 1.88"}, "other site 1, beneath the surface": {"energy_over_the_lowest_site_eV": 0.094, "nearest_neighbours_A": "1 H at 1.60, 1 Ge at 2.21, 1 Ge at 2.35, 1 Ge at 2.50", "height_over_the_clean_slab's_outermost_atom_A": -1.34, "most_displaced_atom_of_the_slab": "H, by 2.11 Å, with its neighbours 1 Rh at 1.60 Å", "adatom's_Bader_charge_e": -0.33, "adatom's_Hirshfeld_moment_muB": 0.27, "cell's_moment_muB": 1.0, "highest_filled_and_lowest_empty_level_at_the_sampled_k_points_from_the_vacuum_eV": {"r²SCAN+rVV10": [-4.95, -4.59]}, "atoms_around_the_adatom_A": "Rh 0.00 0.00 0.00; H -0.32 -1.37 0.75; Ge -1.11 1.69 0.90; Ge -1.75 -0.87 -1.30; Ge 0.98 1.90 -1.30; Ge -0.28 -2.34 -2.66; Ge 2.54 0.53 -2.66; H 2.69 -2.47 1.34; Ge -3.66 -1.82 -0.09; Ge 3.06 -2.85 -0.10"}, "other site 2": {"energy_over_the_lowest_site_eV": 0.106, "nearest_neighbours_A": "1 Ge at 2.28, 2 Ge at 2.39", "height_over_the_clean_slab's_outermost_atom_A": -2.16, "most_displaced_atom_of_the_slab": "Ge, by 0.27 Å", "adatom's_Bader_charge_e": -0.36, "adatom's_Hirshfeld_moment_muB": 0.46, "cell's_moment_muB": 1.0, "highest_filled_and_lowest_empty_level_at_the_sampled_k_points_from_the_vacuum_eV": {"r²SCAN+rVV10": [-4.62, -4.18]}, "atoms_around_the_adatom_A": "Rh 0.00 0.00 0.00; Ge -0.63 -0.63 -2.09; Ge -2.22 0.82 -0.34; Ge 0.82 -2.22 -0.34; Ge -1.19 2.74 0.83; Ge 2.74 -1.19 0.83; H -0.78 2.52 2.30; H 2.52 -0.78 2.30; Ge 2.13 2.13 -1.82; Ge 0.80 0.80 -3.42; Ge 0.66 3.63 -0.52; Ge 3.64 0.66 -0.52"}, "other site 3": {"energy_over_the_lowest_site_eV": 0.198, "nearest_neighbours_A": "1 H at 1.56, 1 Ge at 2.38, 1 Ge at 2.40, 1 Ge at 2.46, 1 Ge at 2.67, 1 Ge at 2.78", "height_over_the_clean_slab's_outermost_atom_A": -1.34, "most_displaced_atom_of_the_slab": "H, by 2.01 Å, with its neighbours 1 Rh at 1.56 Å", "adatom's_Bader_charge_e": -0.36, "adatom's_Hirshfeld_moment_muB": 0.29, "cell's_moment_muB": 1.0, "highest_filled_and_lowest_empty_level_at_the_sampled_k_points_from_the_vacuum_eV": {"r²SCAN+rVV10": [-4.86, -4.5]}, "atoms_around_the_adatom_A": "Rh 0.00 0.00 0.00; H 0.15 0.13 1.55; Ge -0.33 2.36 0.02; Ge 2.33 -0.44 0.33; Ge 0.85 -1.79 -1.45; Ge -1.99 1.16 -1.34; Ge -1.07 -2.57 -0.04; Ge -0.51 -0.21 -2.84; Ge -2.86 -0.78 -0.07; H -0.88 3.06 1.28; H -0.75 -3.06 1.37; H -3.27 -0.43 1.38; Ge 3.53 1.11 -1.26"}, "rearranged structure": {"energy_over_the_lowest_site_eV": -0.286, "place": "beneath the surface", "nearest_neighbours_A": "1 Ge at 2.37, 2 Ge at 2.40, 2 Ge at 2.58, 1 Ge at 2.76", "height_over_the_clean_slab's_outermost_atom_A": -2.87, "most_displaced_atom_of_the_slab": "H, by 0.34 Å", "adatom's_Bader_charge_e": -0.46, "adatom's_Hirshfeld_moment_muB": 0.0, "atoms_around_the_adatom_A": "Rh 0.00 0.00 0.00; Ge -1.22 1.22 1.62; Ge -2.26 -0.77 0.14; Ge 0.77 2.26 0.14; Ge -0.65 -2.25 -1.07; Ge 2.25 0.65 -1.07; Ge 0.73 -0.73 -2.56; H -0.97 0.96 3.13; Ge 0.85 -3.72 0.19; Ge 3.72 -0.85 0.19; Ge -3.51 0.64 -1.38; Ge -0.64 3.51 -1.38; Ge -2.06 2.06 -2.71; Ge 2.69 -2.69 1.44; Ge -0.64 0.64 -4.07"}, "structure with a surface bond to H opened": {"found": "Apart from the search, by a relaxation that began with the atom inside such a bond. Here one Ge–H bond has gone from 1.54 to 2.69 Å, with that H 1.52 Å from the adatom. Any other method relaxed this structure.", "nearest_neighbours_A": "1 H at 1.52, 1 Ge at 2.28, 1 Ge at 2.35", "height_over_the_clean_slab's_outermost_atom_A": 0.14, "most_displaced_atom_of_the_slab": "H, by 2.15 Å, with its neighbours 1 Rh at 1.52 Å", "adatom's_Hirshfeld_moment_muB": 0.33, "atoms_around_the_adatom_A": "Rh 0.00 0.00 0.00; H 1.11 1.01 0.27; Ge -0.92 1.51 -1.43; Ge 1.57 -1.01 -1.43; H 2.46 -1.88 -0.49; Ge -2.45 0.20 -2.85; Ge 0.28 -2.53 -2.85; H -3.75 -1.32 -0.15; H -1.24 -3.83 -0.15; Ge -3.38 -1.69 -1.60; Ge -1.61 -3.46 -1.60; Ge 0.39 3.04 -2.84; Ge 3.08 0.30 -2.83"}}, "clean_surface": {"band_edges_on_a_Γ_centred_2x2_mesh_from_the_vacuum_eV": {"r²SCAN+rVV10": [-4.9, -3.54]}, "the_same_at_the_k_points_of_the_adatom's_runs,_which_can_miss_the_edges": {"r²SCAN+rVV10": [-4.93, -3.54]}}, "free_atom": {"moment_muB": {"r²SCAN+rVV10": 3.0, "rev-vdW-DF2": 3.0}}, "notes_on_the_results": {"doubts": ["The search's lowest site opens no bond of the surface's caps. A separate start, with the atom inside one of the surface's bonds to H, ended with one Ge–H bond open, 0.26 eV higher in r²SCAN+rVV10. That is only a local minimum, and the search itself converged a lower one with such a bond open, 0.17 eV under its lowest site.", "The search in r²SCAN+rVV10 ended with a site or path that DFT hadn't converged and that might change a barrier.", "r²SCAN+rVV10 converged on a lower minimum than the one given, which the search's last paths don't include, so it may have missed a lower site.", "The search met a structure in which the atom has gone beneath the surface, or displaced or reacted with its atoms, and which is 0.29 eV lower in r²SCAN+rVV10. So any barriers are those of a metastable adatom, and the barrier to that structure, which wasn't calculated, may be lower.", "In r²SCAN+rVV10 a path between sites that is lower than the hop leads down into a rearranged structure, on the corrected potential. It wasn't counted as a hop, so the atom may well sink or react before it hops, and no rates are given.", "At the lowest site the atom lies within the top layers, with six or more of their atoms around it, so it is no ordinary adatom.", "At the saddle of the hop in another direction one Ge–H bond has gone from 1.54 to 2.02 Å, with that H 1.63 Å from the adatom. So that barrier is of a move that breaks or stretches such a bond, and only the corrected potential says that it's remade afterwards.", "In r²SCAN+rVV10 the rearranged structure has partly filled or nearly touching levels, so the energy and moment there may depend on the cell and the k-mesh, and no polaron was sought."]}, "run_times": ["r²SCAN+rVV10 relaxation of a clean slab (80 atoms): 104 s on 16 vCPUs (AMD EPYC).", "search for sites and paths on the learned potential PET-MAD-S v1.6.0 (81 atoms): 379 s on 8 vCPUs (AMD EPYC).", "r²SCAN+rVV10 single points that steer the search in the DFT code, 125 runs (81 atoms): 93 to 1,184 s each on 16 vCPUs (AMD EPYC, AMD EPYC 9755, AMD EPYC 9R45, Intel Xeon, Intel Xeon 6975P-C, Intel Xeon Platinum 8488C).", "search for sites and paths on the learned potential PET-MAD-S v1.6.0, corrected to the DFT points so far (81 atoms): 5,000 s on 8 vCPUs (AMD EPYC).", "search for sites and paths on the learned potential PET-MAD-S v1.6.0, corrected to the DFT points so far, 25 runs (81 atoms): 1,067 to 10,166 s each on 16 vCPUs (AMD EPYC, Intel Xeon).", "r²SCAN+rVV10 points that settle a minimum, and its search for lower states, in the DFT code, 13 runs (81 atoms): 371 to 1,967 s each on 16 vCPUs (AMD EPYC, Intel Xeon, Intel Xeon 6975P-C).", "r²SCAN+rVV10 points that settle a saddle, and its search for lower states, in the DFT code, 27 runs (81 atoms): 215 to 2,397 s each on 16 vCPUs (AMD EPYC, AMD EPYC 9755, Intel Xeon, Intel Xeon 6975P-C, Intel Xeon Platinum 8488C).", "search for sites between the caps, on the learned potential PET-MAD-S v1.6.0 (81 atoms): 87 s on 16 vCPUs (AMD EPYC).", "search for sites between the caps, on the learned potential PET-OMat-S v1.0.0 (81 atoms): 92 s on 16 vCPUs (Intel Xeon).", "r²SCAN+rVV10 single points that steer the search in the DFT code, 72 runs (81 atoms): 12 to 36 s each on one H100.", "r²SCAN+rVV10 points that settle a saddle, and its search for lower states, in the DFT code, 19 runs (81 atoms): 42 to 281 s each on one H100.", "r²SCAN+rVV10 points that settle a minimum, and its search for lower states, in the DFT code, 4 runs (81 atoms): 47 to 101 s each on one H100.", "r²SCAN+rVV10 single point of a clean slab, with the search for lower states, in the DFT code (80 atoms): 138 s on 16 vCPUs (AMD EPYC).", "r²SCAN+rVV10 states of a free atom in the DFT code (1 atoms): 51 s on 8 vCPUs (AMD EPYC).", "r²SCAN+rVV10 single point of a clean slab, for its band edges, in the DFT code (80 atoms): 9 s on one H200.", "rev-vdW-DF2 relaxation of a clean slab, 2 runs (80 atoms): 44 to 374 s each on 16 vCPUs (AMD EPYC 9755, Intel Xeon 6975P-C).", "rev-vdW-DF2 points that settle a minimum, and its search for lower states, in the DFT code, 2 runs (81 atoms): 42 to 57 s each on one H100.", "PBEsol relaxation of a clean slab, 2 runs (80 atoms): 28 to 129 s each on 16 vCPUs (Intel Xeon).", "PBEsol points that settle a minimum, and its search for lower states, in the DFT code, 2 runs (81 atoms): 43 to 54 s each on one H100.", "rev-vdW-DF2 single point of a clean slab, with the search for lower states, in the DFT code (80 atoms): 160 s on 16 vCPUs (AMD EPYC).", "rev-vdW-DF2 states of a free atom in the DFT code (1 atoms): 38 s on 8 vCPUs (AMD EPYC).", "rev-vdW-DF2 points that settle a saddle, and its search for lower states, in the DFT code, 3 runs (81 atoms): 51 to 70 s each on one H100.", "PBEsol single point of a clean slab, with the search for lower states, in the DFT code (80 atoms): 98 s on 16 vCPUs (Intel Xeon).", "PBEsol states of a free atom in the DFT code (1 atoms): 18 s on 8 vCPUs (AMD EPYC).", "PBEsol points that settle a saddle, and its search for lower states, in the DFT code, 3 runs (81 atoms): 41 to 58 s each on one H100.", "HSE06+D3(BJ) single point of a clean slab, with the search for lower states, in the DFT code (80 atoms): 1,901 s on 32 vCPUs (AMD EPYC 9755).", "HSE06+D3(BJ) states of a free atom in the DFT code (1 atoms): 57 s on 8 vCPUs (AMD EPYC).", "HSE06+D3(BJ) single point of a clean slab, for its band edges, in the DFT code (80 atoms): 112 s on 32 vCPUs (AMD EPYC 9755).", "HSE06+D3(BJ) single points, with the search for lower states, in the DFT code (81 atoms): 93 s on one H100."]}